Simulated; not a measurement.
{"formula": "Ba3AuSi2", "space_group": "P2_1/c", "property": "Bader charges", "method": {"name": "r²SCAN, with Bader's analysis of the density", "program": "our DFT code", "known_error": "In our tests on over 100 crystals, our DFT code's and VASP's mean charges of an element differed by 0.01 e in the median, and by about 0.3 e at most, in perchlorates, where our DFT code's match a calculation with all the electrons."}, "notes": ["Sites are numbered by element in the order of the structure's list, and are given only where an element's atoms differ by 0.05 e or more.", "A Bader charge is not an oxidation state: in a salt it's usually smaller, and in an alloy it also counts how the atoms share the space.", "Our own script averages the atoms' charges, and gives any maximum of the density on a bond between two like atoms of a non-metal or metalloid to those atoms.", "Electrons between the atoms, as in an electride, count as an atom's unless the density has a maximum there.", "The values leave out spin–orbit coupling."], "caution": "The crystal's structure or ground state is in some doubt; see the notes after the results.", "structure": {"cell": {"a": 6.614, "b": 11.223, "c": 11.22, "beta": 107.28}, "sites": [["Ba", "4e", 0.1776, 0.2283, 0.347], ["Ba", "4e", 0.209, 0.6163, 0.9678], ["Ba", "4e", 0.2852, 0.5161, 0.6002], ["Au", "4e", 0.3876, 0.7104, 0.2772], ["Si", "4e", 0.1971, 0.5139, 0.2676], ["Si", "4e", 0.358, 0.1226, 0.6445]], "relaxed_in": "r²SCAN", "starting_structure": "a calculated one from the Alexandria database"}, "values": {"mean_charges_e": {"Ba": 1.1, "Au": -1.33, "Si": -0.99}, "charges_of_unlike_sites_e": {"Ba1": 1.1, "Ba2": 1.15, "Ba3": 1.07, "Si1": -1.02, "Si2": -0.97}, "mean_basin_volumes_Å3": {"Ba": 32.3, "Au": 36.3, "Si": 32.8}}, "ground_state": {"method": "r²SCAN", "program": "our DFT code", "energy_above_hull_meV_per_atom": 83, "magnetic_order": "ferromagnetic", "kind_of_order_is_decided_in_this_method": false}, "notes_on_the_results": {"notes": ["The remaining notes are on the crystal's structure and ground state.", "The magnetic order is undecided, since the lowest states are too close to rank with confidence. DFT often gives a metal weak moments that the real one lacks, so this one's may not be real."]}, "run_times": {"this_property": ["Our DFT code, r²SCAN single point with Bader charges, 2 runs (24 atoms, 144 k-points, spin-polarised): 5.5 to 7.8 min each on 16 vCPUs (Intel Xeon)."]}}